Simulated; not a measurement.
{"material": "amorphous ZrO₂", "defect": "interstitial Cl", "method": "These results are calculated by density functional theory, in the hybrid HSE06 unless a key names another functional. The film is modelled by 6 periodic cells, with no surface, which were chosen from 12 for a low energy and a wide gap. First the learned potential PET-MAD-S 1.6 quenched them from the melt at about 70 K/ps, with springs to keep hot anions from pairing. r²SCAN then aged each by keeping whichever of over 100 local disturbances lowered it, and r²SCAN+rVV10 relaxed it to zero stress. Plain r²SCAN then relaxed its atoms once more. Each site is a random hollow of a cell. The film only relaxes about the defect, and isn't melted or annealed with it, so an impurity that was there during growth may be bonded otherwise. The search can move the defect by a bond or more, and to another place at each charge. Our plane-wave PAW DFT code relaxed each charge at fixed volume and spin, first in r²SCAN (500 eV) from distorted starts and from the neighbouring charges' structures, and then in HSE06 (450 eV) from the best of those, at Γ. Spin–orbit coupling and zero-point motion are left out. Charged cells have Kumagai and Oba's correction, and vertical levels that of Gake et al., both in our own code, with the film's dielectric constants from perturbation theory in r²SCAN, at Γ in one to three of its cells. A carrier that is trapped away from the defect gets a point charge of its own, even in a neutral cell. Where such a neutral has one pair and no spin, the defect's point charge is shifted by the dipole of the ions' moves. With a distant carrier the correction is rough, and can be off by more than the error stated below.", "known_error": "In our tests, mostly on vacancies, H and main-group guests in oxides and nitrides, a site's thermodynamic level in HSE06 moved by 0.05 eV in VASP at the same structures (root mean square), by 0.2 in a cell four times as large, and by 0.2 with 60% more starts, which moved a mean of six sites by 0.1. Most hardly moved, and a few by 1 eV or more. Those starts moved HSE06's vertical levels by 0.4 eV, and formation energies in both HSE06 and r²SCAN by 0.2, apart from two sites in Si₃N₄. Where we compared them, HSE06's gaps of such cells lay from about 1.5 eV under measured ones (SiO₂ and AlN) to about 1 over (Nb₂O₅), so whether a level near an edge is in a real film's gap isn't settled.", "check_against_measurements": "In HSE06, eleven vertical levels in amorphous oxides were 0.9 eV from measured absorption, photoemission and detrapping energies (root mean square), which misses our bar of 0.6, though an absorption also has the attraction that these leave out. The error in a change was 1.2 eV, against 2.1 for predicting none. HSE06's thermodynamic levels in two silicate glasses failed against redox potentials in melts: under 80% of pairs were in order, and changes were worse than predicting none. A melt compensates each charge and these cells don't, and the errors follow the defect's charge, by about 1 eV for each unit.", "definitions": "A level is the Fermi level at which two relaxed charges are equal in energy, whatever barrier lies between them. A vertical level keeps the atoms of its first charge, and has no attraction between electron and hole. Each method's edges are its own highest filled and lowest empty levels of the same cell with nothing added. They can be tail states, and they and the film's own traps can lie on the miscoordinated atoms that a fast quench leaves. U is the level at which a charge gains an electron less that at which it loses one. It is given only at sites where every carrier is on or beside the defect, so its mean needn't be the difference of the mean levels. A carrier counts as spread if under about half of it lies in a sphere of 15 atoms' volume. So small a cell can't hold a shallow, hydrogen-like state. A state with no unpaired electron is spin-restricted. Some vertical levels' final states were also tried with two unpaired electrons, of parallel or opposed spins, and the lowest that is on or beside the defect counts. Each method has its own state of each charge, which is the lowest that it found before any correction, except that one with a spread carrier has to be 0.7 eV lower to count, and one with a carrier trapped elsewhere 0.5 eV. Charges that weren't tried can be lower, as the film itself can trap further carriers. A bond is any contact within 0.45 Å of the covalent radii's sum that no third atom bridges at over 80°. But two cations, or two anions, that have two N or O neighbours in common count as bonded only if they share a filled orbital near the gap. Formation energies have the Fermi level at the method's own valence edge, and exchange atoms with Cl₂ molecules. They leave out what the glass itself gained, where undoing the defect shows a gain. An atom's spin or share is that in its Voronoi cell. Where a state lists contacts between the film's cations, two that have an N or O neighbour in common appear only if they share a filled orbital near the gap. A real bond can be missing from that list.", "charges_tried": ["+1", "0", "−1"], "site": "2 of 6", "place_angstrom": [9.97, 7.62, 10.22], "the_host_cells_atoms_by_number_of_bonds_in_r2scan": {"O": {"2": 3, "3": 43, "4": 26}, "Zr": {"5": 1, "6": 15, "7": 16, "8": 4}}, "structure_before_relaxing_made_from_the_r2scan_host": {"lattice_angstrom": [[10.861, 0.151, -0.11], [0.15, 10.76, 0.045], [-0.113, 0.045, 11.464]], "positions_angstrom": {"O1": [0.73, 4.31, 7.29], "O2": [6.19, 6.11, 2.67], "O3": [8.78, 1.59, 7.95], "O4": [4.35, 8.71, 2.46], "O5": [4.2, 3.57, 3.59], "O6": [9.13, 3.8, 9.23], "O7": [7.6, 9.47, 9.8], "O8": [1.07, 7.69, 3.89], "O9": [5.86, 8.81, 6.15], "O10": [7.68, 1.45, 10.52], "O11": [7.83, 4.8, 4.19], "O12": [6.76, 4.52, 10.33], "O13": [4.13, 9.44, 11.27], "O14": [4.54, 1.29, 11.32], "O15": [1.92, 7.58, 10.97], "O16": [0.41, 2.26, 9.18], "O17": [2.06, 2.89, 0.31], "O18": [6.11, 3.83, 1.19], "O19": [1.89, 5.22, 5.14], "O20": [6.24, 3.5, 5.52], "O21": [0.19, 0.56, 0.43], "O22": [4.6, 7.07, 7.99], "O23": [7.41, 7.14, 4.8], "O24": [0.77, 10.2, 3.79], "O25": [3.66, 10.44, 4.67], "O26": [0.07, 10.2, 6.84], "O27": [3.08, 10.4, 7.68], "O28": [3.69, 4.33, 6.91], "O29": [3.76, 1.9, 5.94], "O30": [10.2, -0.07, 9.42], "O31": [2.92, 2.02, 8.66], "O32": [1.68, 2.32, 4.25], "O33": [6.6, 6.89, 9.81], "O34": [0.8, 1.76, 6.66], "O35": [5.22, 6.02, 5.3], "O36": [10.17, 5.62, 4.28], "O37": [10.24, 1.79, 2.98], "O38": [8.07, 9.63, 7.39], "O39": [2.84, 6.3, 2.16], "O40": [9.06, 10.29, 1.9], "O41": [8.75, 6.04, 10.92], "O42": [6.71, 9.46, 3.83], "O43": [2.85, 5.44, 9.22], "O44": [2.15, 10.86, 10.16], "O45": [7.63, 2.49, 3.04], "O46": [9.8, 7.99, 6.16], "O47": [0.65, 5.04, 10.47], "O48": [8.58, 4.92, 1.79], "O49": [0.96, 8.74, 9.03], "O50": [7.55, 6.92, 7.42], "O51": [1.6, 6.89, 7.17], "O52": [6.26, 4.65, 7.89], "O53": [5.37, 1.07, 2.92], "O54": [9.03, 4.99, 6.86], "O55": [10.57, 6.73, 1.85], "O56": [10.1, 6.87, 8.51], "O57": [10.09, 3.06, 0.39], "O58": [6.09, 0.96, 6.67], "O59": [9.24, 8.35, 3.64], "O60": [0.41, 4.04, 2.4], "O61": [6.71, 10.44, 1.16], "O62": [7.72, 7.58, 1.28], "O63": [10.16, 8.82, 0.2], "O64": [8.83, 10.87, 4.72], "O65": [4.8, 6.33, 11.43], "O66": [9.67, 2.81, 5.3], "O67": [4.3, 3.73, 10.22], "O68": [3.55, 7.81, 4.91], "O69": [1.77, 8.99, 1.58], "O70": [2.76, 0.76, 2.15], "O71": [5.67, 1.89, 8.96], "O72": [5.43, 10.08, 8.53], "Zr73": [6.92, 5.76, 0.53], "Zr74": [5.48, 7.71, 4.08], "Zr75": [2.1, 3.29, 6.04], "Zr76": [3.45, 6.35, 6.39], "Zr77": [9.7, 1.86, 10.3], "Zr78": [2.2, 3.52, 9.95], "Zr79": [5.98, 2.73, 10.94], "Zr80": [10.01, 8.99, 7.95], "Zr81": [4.66, 10.47, 6.44], "Zr82": [8.51, 6.56, 3.11], "Zr83": [-0.11, 6.03, 6.3], "Zr84": [7.44, 0.43, 2.96], "Zr85": [0.94, 1.93, 1.68], "Zr86": [8.24, 5.58, 8.99], "Zr87": [4.92, 5.52, 9.45], "Zr88": [8.14, 9.26, 0.3], "Zr89": [8.09, 9.03, 5.37], "Zr90": [9.41, 3.56, 3.41], "Zr91": [4.7, 10.61, 1.38], "Zr92": [6.38, 8.25, 8.31], "Zr93": [7.22, 0.53, 8.55], "Zr94": [1.25, 6.65, 9.27], "Zr95": [5.25, 2.88, 7.09], "Zr96": [7.05, 5.39, 6.02], "Zr97": [2.51, 9.1, 3.61], "Zr98": [10.63, 8.91, 2.32], "Zr99": [10.33, 5.08, 0.46], "Zr100": [10.6, 0.93, 4.9], "Zr101": [3.9, 0.38, 9.58], "Zr102": [9.94, 3.18, 7.4], "Zr103": [0.9, 9.53, 11.03], "Zr104": [3.56, 7.54, 0.77], "Zr105": [1.12, 0.43, 8.23], "Zr106": [6.09, 3.96, 3.24], "Zr107": [1.28, 5.77, 3.23], "Zr108": [3.61, 1.68, 3.81], "Cl109": [9.97, 7.62, 10.22]}}, "gap_in_hse06_ev": 5.35, "gap_in_r2scan_ev": 4.2, "levels": [{"charges": "+1/0", "above_valence_edge_in_hse06_ev": 2.11, "below_conduction_edge_in_hse06_ev": 3.24, "above_valence_edge_in_r2scan_ev": 1.29}, {"charges": "0/−1", "above_valence_edge_in_hse06_ev": 1.42, "below_conduction_edge_in_hse06_ev": 3.93, "above_valence_edge_in_r2scan_ev": 0.71}, {"charges": "+1/−1", "above_valence_edge_in_hse06_ev": 1.76, "below_conduction_edge_in_hse06_ev": 3.58, "above_valence_edge_in_r2scan_ev": 1.0}], "vertical_levels": [{"from_charge": "+1", "to_charge": "0", "above_valence_edge_in_hse06_ev": 5.06, "below_conduction_edge_in_hse06_ev": 0.29}, {"from_charge": "0", "to_charge": "+1", "above_valence_edge_in_hse06_ev": -0.09, "below_conduction_edge_in_hse06_ev": 5.44, "notes_on_hse06": ["Here it lies within the valence band."]}, {"from_charge": "0", "to_charge": "−1", "above_valence_edge_in_hse06_ev": 3.0, "below_conduction_edge_in_hse06_ev": 2.35}, {"from_charge": "−1", "to_charge": "0", "above_valence_edge_in_hse06_ev": 0.24, "below_conduction_edge_in_hse06_ev": 5.1}], "u_by_charge_in_hse06_ev": {"0": -0.7}, "states_in_hse06": [{"charge": "+1", "unpaired_electrons": 0, "carriers": "on or beside the defect", "lowest_of_the_charges_tried_at_fermi_levels": "below 1.76 eV", "formation_energy_in_hse06_ev": 0.51, "formation_energy_in_r2scan_ev": 1.06, "correction_included_in_hse06_ev": 0.25, "bonds_of_the_added_Cl": "O at 1.65, Zr at 2.79, Zr at 2.83 Å", "new_bonds_between_anions": ["O63–Cl109 at 1.65 Å"], "other_minima": [{"uncorrected_energy_over_this_in_hse06_ev": 0.08, "unpaired_electrons": 0}], "unpaired_electrons_tried_in_either_method": [0, 2], "starts": {"HSE06": 2, "r²SCAN": 21}, "largest_force_ev_per_angstrom": 0.021, "relaxed_positions_of_atoms_that_moved_over_0.15_angstrom": {"O7": [7.39, 9.56, 9.9], "O12": [6.63, 4.49, 10.27], "O13": [3.56, 9.44, 11.48], "O14": [4.63, 1.14, 11.21], "O15": [1.87, 7.49, 11.1], "O27": [3.12, 10.56, 7.6], "O31": [2.87, 2.24, 8.41], "O32": [1.77, 2.52, 4.3], "O38": [8.15, 9.57, 7.52], "O41": [8.65, 5.7, 10.91], "O44": [2.26, 11.13, 10.07], "O49": [1.18, 8.8, 9.06], "O61": [6.54, 10.28, 1.26], "O63": [10.21, 9.07, 0.16], "Zr86": [8.12, 5.45, 8.93], "Zr88": [7.99, 9.34, 0.36], "Zr91": [4.55, 10.63, 1.37], "Zr101": [3.94, 0.7, 9.3], "Zr103": [1.37, 9.65, 11.06], "Zr104": [3.5, 7.43, 0.89], "Cl109": [9.87, 7.93, 10.51]}}, {"charge": "0", "unpaired_electrons": 1, "carriers": "on or beside the defect", "formation_energy_in_hse06_ev": 2.62, "formation_energy_in_r2scan_ev": 2.35, "bonds_of_the_added_Cl": "Zr at 2.51, Zr at 2.58, Zr at 2.85, Zr at 2.92 Å", "atoms_with_most_spin": [{"atom": "O7", "spin": 0.59, "from_the_added_atom_angstrom": 2.2, "bonds": "Zr at 2.15, Zr at 2.24, Zr at 2.40 Å"}, {"atom": "Cl109", "spin": 0.32}], "other_minima": [{"uncorrected_energy_over_this_in_hse06_ev": 0.21, "unpaired_electrons": 1}], "unpaired_electrons_tried_in_either_method": [1], "starts": {"HSE06": 2, "r²SCAN": 21}, "largest_force_ev_per_angstrom": 0.033, "relaxed_positions_of_atoms_that_moved_over_0.15_angstrom": {"O7": [7.2, 9.66, 9.99], "O41": [8.68, 5.81, 10.94], "O56": [10.27, 6.69, 8.28], "O63": [10.22, 8.97, 0.42], "Zr80": [10.14, 8.99, 7.82], "Zr88": [8.15, 9.32, 0.48], "Cl109": [8.83, 8.16, 9.8]}}, {"charge": "−1", "unpaired_electrons": 0, "lowest_of_the_charges_tried_at_fermi_levels": "above 1.76 eV", "formation_energy_in_hse06_ev": 4.04, "formation_energy_in_r2scan_ev": 3.06, "correction_included_in_hse06_ev": -0.09, "bonds_of_the_added_Cl": "Zr at 2.50, Zr at 2.60, Zr at 2.73, Zr at 2.98 Å", "unpaired_electrons_tried_in_either_method": [0], "starts": {"HSE06": 1, "r²SCAN": 10}, "largest_force_ev_per_angstrom": 0.011, "relaxed_positions_of_atoms_that_moved_over_0.15_angstrom": {"O7": [7.13, 9.84, 10.01], "O41": [8.63, 5.71, 10.99], "O56": [10.35, 6.67, 8.17], "O63": [10.22, 9.0, 0.41], "O72": [5.34, 10.03, 8.42], "Cl109": [8.98, 7.97, 9.84]}}]}